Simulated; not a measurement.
{"formula": "Ba2LaAlTe5", "space_group": "Cmc2_1", "property": "effective masses", "method": {"name": "r²SCAN+rVV10 without spin–orbit coupling or phonons, as the bare bands' conductivity masses, averaged over each edge's carriers at 300 K", "program": "The DFT code and BoltzTraP2 26.3.1", "known_error": "In our tests against HSE06 with spin–orbit coupling, r²SCAN's mean masses were 8% off for the electrons of 12 semiconductors and 13% off for the holes of nine, which were mostly too light."}, "notes": ["A carrier's mass is the harmonic mean over directions.", "The distance to the next band is the least at one k-point, among the states within 0.1 eV of the edge.", "Spin–orbit coupling on its heavy atoms can change the masses markedly.", "The remaining notes are on the crystal's structure and ground state.", "The gap in r²SCAN+rVV10 is typically 20 to 30% too narrow, by our tests.", "With spin–orbit coupling a gap in r²SCAN+rVV10 is usually too narrow, so it needn't be nearer the real one than the gap without."], "structure": {"cell": {"a": 4.556, "b": 20.293, "c": 14.33}, "sites": [["Ba", "4a", 0, 0.1202, 0], ["Ba", "4a", 0, 0.1218, 0.3522], ["La", "4a", 0, 0.2001, 0.6579], ["Al", "4a", 0, 0.442, 0.268], ["Te", "4a", 0, 0.0348, 0.6665], ["Te", "4a", 0, 0.299, 0.0056], ["Te", "4a", 0, 0.3159, 0.3202], ["Te", "4a", 0, 0.3533, 0.6757], ["Te", "4a", 0, 0.4977, 0.9256]], "relaxed_in": "r²SCAN+rVV10", "starting_structure": "a calculated one from the Alexandria database"}, "values": {"electron_mass_mₑ": 0.41, "electron_masses_by_direction_mₑ": {"along a": 0.18, "along c": 0.64, "along b": 4.6}, "electron_density_of_states_mass_mₑ": 0.7, "effective_density_of_conduction_states_at_300_K_per_cm3": 1.5e+19, "conduction_bottom_at": "Γ", "distance_to_the_next_conduction_band_eV": 0.07, "hole_mass_mₑ": 0.65, "hole_masses_by_direction_mₑ": {"along b": 0.28, "along a": 1.8, "along c": 2.3}, "hole_density_of_states_mass_mₑ": 0.95, "effective_density_of_valence_states_at_300_K_per_cm3": 2.3e+19, "valence_top_at": "Γ", "distance_to_the_next_valence_band_eV": 0.0}, "ground_state": {"method": "r²SCAN+rVV10", "program": "dft", "energy_above_hull_meV_per_atom": 14, "magnetic_order": "none"}, "run_times": {"this_property": ["r²SCAN+rVV10 single point with band energies, 6 runs (18 atoms, 20 k-points): from 18 s (bands at 26 k-points) to 2.3 min (bands at 320 k-points) on 16 vCPUs (AMD EPYC), summing to 8.3 min.", "BoltzTraP2, band interpolation and Boltzmann transport (18 atoms, 8 bands, 523 irreducible k-points): 10 s on 4 vCPUs (AMD EPYC).", "Together these used 2.2 vCPU-hours."]}}